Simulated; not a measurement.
{"formula": "C14H20Cl2N2Na2O7S2", "space_group": "C2", "property": "one free layer's structure and bands, and the energy to peel it off the crystal", "method": {"name": "r²SCAN+rVV10, with HSE06 for the gap that is marked so", "program": "dft", "known_error": "In our tests its exfoliation energies lay within the wide scatter of measurements for three crystals and 35% under the one measurement for a fourth, the gaps of 11 monolayers were on average a fifth narrower than tunnelling spectra give on a substrate (which itself narrows them), and the ionisation energies of three dichalcogenides were within 0.15 eV of the usual values on a substrate, so that with the narrow gaps their affinities came out 0.4 to 0.6 eV too large, while wide-gap BN's ionisation energy was 1.5 eV too small. Those tests were all without HSE06."}, "notes": ["Here k is in the reciprocal vectors of the layer's cell.", "The layer's values leave out spin–orbit coupling.", "The shortest contact between the crystal's layers is H–H.", "The layer was relaxed with about 14 Å of vacuum between its images, keeping its symmetry, and wasn't tested for distortions or unstable vibrations. Its cell is converged to about 0.3% by its stress, with any steps made between relaxations in fixed cells.", "The space group and the ground state are the bulk crystal's, as are the sizes of the errors in the later notes, though their warnings about the method hold for the layer too.", "The remaining notes are on the crystal's structure and ground state.", "The gap in r²SCAN+rVV10 is typically 20 to 30% too narrow, by our tests."], "caution": "Some of these results are doubtful; see the notes after them.", "structure": {"free_layer": {"layer_group_in_its_standard_setting": "c211", "cell": {"a": 6.226, "b": 6.226, "gamma": 117.75}, "columns": ["element", "x", "y", "height_Å"], "atoms": [["Na", 0.0858, 0.3839, -0.389], ["Na", 0.3839, 0.0858, 0.389], ["C", 0.4194, 0.1203, -6.599], ["C", 0.3184, 0.2597, -6.076], ["C", 0.5779, 0.0725, -5.831], ["C", 0.3714, 0.356, -4.786], ["C", 0.634, 0.1653, -4.543], ["C", 0.2568, 0.5039, -4.277], ["C", 0.5323, 0.305, -4.026], ["C", 0.305, 0.5323, 4.026], ["C", 0.5039, 0.2568, 4.277], ["C", 0.1653, 0.634, 4.543], ["C", 0.356, 0.3714, 4.786], ["C", 0.0725, 0.5779, 5.831], ["C", 0.2597, 0.3184, 6.076], ["C", 0.1203, 0.4194, 6.599], ["O", 0.7958, 0.3422, -1.966], ["O", 0.4, 0.3259, -1.53], ["O", 0.3351, 0.7887, -1.238], ["O", 0.9601, 0.9601, 0.0], ["O", 0.7887, 0.3351, 1.238], ["O", 0.3259, 0.4, 1.53], ["O", 0.3422, 0.7958, 1.966], ["N", 0.7107, 0.7041, -2.357], ["N", 0.7041, 0.7107, 2.357], ["H", 0.373, 0.0484, -7.605], ["H", 0.1933, 0.2957, -6.675], ["H", 0.6562, 0.9616, -6.214], ["H", 0.1356, 0.516, -5.024], ["H", 0.3943, 0.6873, -4.028], ["H", 0.7561, 0.1289, -3.928], ["H", 0.1523, 0.4258, -3.368], ["H", 0.246, 0.8198, -1.94], ["H", 0.4718, 0.7828, -1.692], ["H", 0.8706, 0.8619, -0.771], ["H", 0.8619, 0.8706, 0.771], ["H", 0.7828, 0.4718, 1.692], ["H", 0.8198, 0.246, 1.94], ["H", 0.4258, 0.1523, 3.368], ["H", 0.1289, 0.7561, 3.928], ["H", 0.6873, 0.3943, 4.028], ["H", 0.516, 0.1356, 5.024], ["H", 0.9616, 0.6562, 6.214], ["H", 0.2957, 0.1933, 6.675], ["H", 0.0484, 0.373, 7.605], ["S", 0.6168, 0.4176, -2.367], ["S", 0.4176, 0.6168, 2.367], ["Cl", 0.9627, 0.8509, -3.413], ["Cl", 0.8509, 0.9627, 3.413]], "relaxed_in": "r²SCAN+rVV10"}, "bulk_crystal": {"cell": {"a": 10.746, "b": 6.477, "c": 14.363, "beta": 100.43}, "sites": [["Na", "4c", 0.1442, -0.002, 0.9748], ["C", "4c", 0.0427, 0.8678, 0.6962], ["C", "4c", 0.0972, 0.8837, 0.3361], ["C", "4c", 0.1398, 0.4165, 0.5971], ["C", "4c", 0.146, 0.9651, 0.4252], ["C", "4c", 0.1854, 0.8204, 0.2805], ["C", "4c", 0.1851, 0.3377, 0.6866], ["C", "4c", 0.2247, 0.4803, 0.5407], ["O", "2a", 0, 0.2732, 0], ["O", "4c", 0.0593, 0.8691, 0.1061], ["O", "4c", 0.2068, 0.6738, 0.9093], ["O", "4c", 0.2457, 0.1625, 0.8666], ["N", "4c", 0.0422, 0.529, 0.1683], ["H", "4c", 0.0165, 0.3663, 0.0546], ["H", "4c", 0.0385, 0.4295, 0.5734], ["H", "4c", 0.071, 0.7079, 0.7114], ["H", "4c", 0.0739, 0.955, 0.7612], ["H", "4c", 0.0929, 0.9259, 0.6421], ["H", "4c", 0.0803, 0.0181, 0.469], ["H", "4c", 0.1202, 0.2902, 0.7318], ["H", "4c", 0.1278, 0.6098, 0.8774], ["H", "4c", 0.1916, 0.5422, 0.4704], ["H", "4c", 0.2527, 0.7074, 0.8591], ["S", "4c", 0.1374, 0.7171, 0.1648], ["Cl", "4c", 0.1159, 0.3354, 0.2445]], "relaxed_in": "r²SCAN+rVV10", "starting_structure": "a measured one from the Crystallography Open Database"}}, "values": {"exfoliation_energy_meV_per_Å2": 12.5, "exfoliation_energy_meV_per_atom": 9, "layer_band_gap_eV": 3.79, "layer_gap_is_direct": null, "layer_least_direct_gap_eV": 3.81, "layer_least_direct_gap_at": "k = (0.5, 0)", "layer_band_gap_hse06_eV": 4.77, "layer_ionisation_energy_eV": 5.26, "layer_electron_affinity_eV": 1.48, "layer_magnetic_order": "none", "layer_thickness_between_outermost_nuclei_Å": 15.21, "layer_strain_when_freed_percent": {"least": -0.8, "greatest": -0.6}, "layer_spacing_in_the_crystal_Å": 14.13, "shortest_contact_between_layers_Å": 2.08}, "ground_state": {"method": "r²SCAN+rVV10", "program": "dft", "energy_above_hull_meV_per_atom": 270, "magnetic_order": "none"}, "notes_on_the_results": {"notes": ["The layer's gap comes out indirect, with its valence top at Γ and its conduction bottom at k = (0.5, 0), but by under 0.1 eV, too little for the method to settle.", "In HSE06, by the DFT code, at the same positions and without spin–orbit coupling, the layer's gap is 4.77 eV, direct or nearly so. The crystal's gap in HSE06 is 4.73 eV."]}, "run_times": {"this_property": ["r²SCAN+rVV10 single point, 5 runs (49 atoms): from 17 s to 22 s (both of those: 32 k-points) on 16 vCPUs (AMD EPYC), summing to 94 s.", "r²SCAN+rVV10 relaxation in a fixed cell, 4 runs (49 atoms, 16 k-points, cell with vacuum): from 38 s (8 steps) to 55 s (13 steps) on 16 vCPUs (AMD EPYC), summing to 3.0 min.", "r²SCAN+rVV10 single point with band energies, 2 runs (49 atoms, 16 k-points, cell with vacuum): 45 s (bands at 24 k-points) and 48 s (bands at 33 k-points) on 16 vCPUs (AMD EPYC).", "HSE06 single point with band energies (49 atoms, 9 k-points, bands at 2 k-points, cell with vacuum): 52 s on 32 vCPUs (AMD EPYC).", "HSE06 single point with band energies (49 atoms, 15 k-points, bands at 3 k-points): 47 s on 16 vCPUs (AMD EPYC).", "Together these used 2.3 vCPU-hours."]}}